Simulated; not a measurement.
{"formula": "TaNi15Zn4", "space_group": "P4/mmm", "property": "magnetic ground state among collinear orders", "method": {"name": "r²SCAN", "program": "dft", "known_error": "On metals of V to Ni other than oxides and halides in our tests, it told rightly whether a magnet has a net moment or is an antiferromagnet in 82 of 96, made strong magnets' net moments 14% too large on average, and gave moments to 13 of 22 that have no magnetic order. Its competing phases and elements may have used any of our builds. Put on one zero, their energies agreed within 0.13 meV per atom in nine of ten, but about one magnetic run in fifty ended in another state."}, "notes": ["The moments are spins alone, and a site's is that within a sphere whose radius is about 0.4 of its atom's shortest bond.", "A label such as Ni2 counts that element's sites, in the structure's order.", "The values with spin–orbit coupling rest on a further run, with no atom moved and the spins started along c. All the others leave it out.", "Moments that are too large can reverse the polarisation's sign, as they do in iron.", "In our tests r²SCAN made most magnetic metals' net moments too large, a few by over half. A weak moment can be several times too large, and even a large one may not be real."], "caution": "Some of these results are doubtful; see the notes after them.", "structure": {"cell": {"a": 3.567, "c": 17.621}, "sites": [["Ta", "1a", 0, 0, 0], ["Ni", "1c", 0.5, 0.5, 0], ["Ni", "2e", 0, 0.5, 0.5], ["Ni", "2h", 0.5, 0.5, 0.203], ["Ni", "2h", 0.5, 0.5, 0.4012], ["Ni", "4i", 0, 0.5, 0.1034], ["Ni", "4i", 0, 0.5, 0.3021], ["Zn", "2g", 0, 0, 0.2041], ["Zn", "2g", 0, 0, 0.4011]], "relaxed_in": "r²SCAN", "starting_structure": "a calculated one from the Alexandria database"}, "values": {"magnetic_order": "ferromagnetic", "kind_of_order_is_decided_in_this_method": false, "net_moment_μB_per_formula_unit": 5.21, "magnetisation_T": 0.27, "site_moments_μB": {"Ta": -0.05, "Ni2": 0.52, "Ni3": 0.53, "Ni4": 0.53, "Ni5": 0.16, "Ni6": 0.54}, "spin_polarisation_at_fermi_level_percent": -60, "with_spin_orbit": {"sizes_of_spin_moments_μB": {"Ni": {"from": 0.03, "to": 0.52}}, "net_spin_moment_μB_per_formula_unit": 4.88}, "without_it_on_the_same_k_points": {"sizes_of_spin_moments_μB": {"Ni": {"from": 0.03, "to": 0.52}}, "net_spin_moment_μB_per_formula_unit": 4.89}, "list_of_orders": [{"order": "parallel spins", "energy_meV_per_magnetic_atom": 0}, {"order": "spins opposed in none of the Ni2–Ni4 pairs at 2.49 Å, none of the Ni4–Ni6 pairs at 2.50 Å, none of the Ni4–Ni4 pairs at 3.48 Å and all of the Ni5–Ni5 pairs at 3.64 Å", "energy_meV_per_magnetic_atom": 0.7}, {"order": "spins opposed in none of the Ni4–Ni6 pairs at 2.50 Å, all of the Ni4–Ni4 pairs at 3.48 Å and all of the Ni5–Ni5 pairs at 3.64 Å (0.2 to 0.6 μB on only 6/7 of the Ni)", "energy_meV_per_magnetic_atom": 13.1}]}, "ground_state": {"method": "r²SCAN", "program": "dft", "energy_above_hull_meV_per_atom": 16}, "notes_on_the_results": {"notes": ["By their coarse meshes of k-points, the list's energies can be several meV off.", "The polarisation is averaged over about 0.1 eV, and is negative since it favours the minority spin.", "The magnetic order is undecided, since the lowest states are too close to rank with confidence. One of them has opposed spins and no net moment, and the values are for another.", "This is the lowest state found from 35 collinear starts. The list's distances and energies, per magnetic atom, are from rougher runs with fewer k-points, on the structure relaxed from parallel spins. With the full k-points, and relaxed only where that promised a gain, the best other state lies 0.1 meV per magnetic atom higher. The list leaves out further states, from +26 up. The atoms that count as magnetic here are 2/3 of the Ni."]}}